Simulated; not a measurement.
{"formula": "LiNbO3", "space_group": "R3c", "property": "refractive index and optical absorption", "method": {"name": "r²SCAN by independent particles, moved to HSE06's gap, without excitons, local fields, phonons or spin–orbit coupling", "program": "dft", "known_error": "In our tests on 54 crystals with direct gaps over 1.2 eV, it missed the refractive index measured below the gap by 3% on average, while Abbe numbers were about a quarter too high, and absorption near the edge was often only half the measured."}, "notes": ["The onsets share the error of HSE06's gap. In our tests on 35 oxides of early transition metals to which it gave over 4 eV, HSE06's gap was always wider than the measured one, mostly an edge of absorption, by 1.0 eV on average.", "The remaining notes are on the crystal's structure and ground state.", "In a wide-gap oxide of Ti, V, Nb, Ta, Mo or W, the gap in r²SCAN is typically 0 to 15% below the measured edge of absorption, by our tests."], "structure": {"cell": {"a": 5.138, "c": 13.885}, "sites": [["Li", "6a", 0, 0, 0], ["Nb", "6a", 0, 0, 0.218], ["O", "18b", 0.0448, 0.3436, 0.281]], "relaxed_in": "r²SCAN", "starting_structure": "a calculated one from the Materials Project"}, "values": {"refractive_index_at_long_wavelengths": 2.17, "electronic_permittivity": 4.69, "refractive_index_at_589_nm": 2.23, "refractive_index_at_589_nm_by_polarisation": {"across c": 2.26, "along c": 2.16}, "birefringence_at_long_wavelengths": 0.098, "birefringence_at_589_nm": 0.107, "abbe_number": 26, "onset_of_direct_absorption_at_1_per_μm_eV": 5.1, "onset_above_band_gap_eV": 0.07, "onset_of_direct_absorption_at_10_per_μm_eV": 5.3, "direct_absorption_at_589_nm_per_μm": 0, "efficiency_of_an_ideal_solar_cell_0.5_μm_thick_by_direct_absorption_percent": 0.0}, "measured": ["The measured optical gap is 3.95 eV, taking the gap as indirect, at an unstated temperature, by optical absorption, on a near-stoichiometric single crystal, taken here to be of the form with space group R3c (Bhatt et al., Physica Status Solidi A, 2012).", "The measured electronic permittivity is 4.6, along c (quoted by Li et al., Scientific Reports, 2016).", "The measured refractive index is 2.13, for light of 1,550 nm polarised along c (quoted by Zhu et al., arXiv:2102.11956, 2021).", "The measured refractive index is 2.21, for light of 1,550 nm polarised in the basal plane (quoted by Zhu et al., arXiv:2102.11956, 2021).", "A measured optical gap includes the effect of vibrations, which usually narrow it, by as much as 1 eV in the widest gaps. The exciton's binding lowers it too, and only some calculations include that. It can lie above a calculated one where the gap is indirect or forbidden, or where it is read from a Tauc plot, which depends on the kind of transition that is assumed.", "An index that is measured with visible or near-infrared light lies above its long-wavelength limit, and the more so the nearer the light is to the gap.", "Measured: electronic permittivity 4.5 (single crystal, at 1060 nm, square of refractive index at 1.06 um).", "Measured: refractive index 2.15 (at 1300 nm).", "Measured: refractive index 2.3 (single crystal, at 632.8 nm, in the basal plane).", "Measured: refractive index 2.2082 (at 600 nm, along c, multidomain).", "Measured: refractive index 2.286 (trigonal, at 633 nm).", "Measured: refractive index 2.286 (at 632.8 nm, in the basal plane, 298 K).", "Measured: refractive index 2.15 (at 1500 nm, along c).", "Measured: refractive index 2.2 (at 1550 nm).", "Measured: refractive index 2.229 (trigonal, single crystal, at 1150 nm, in the basal plane).", "Measured: refractive index 2.1874 (at 700 nm, along c).", "Measured: size of the birefringence 0.0919 (single crystal, at 600 nm).", "Measured: size of the birefringence 0.0898 (single crystal, at 650 nm)."], "ground_state": {"method": "r²SCAN", "program": "dft", "energy_above_hull_meV_per_atom": 0, "magnetic_order": "none"}, "notes_on_the_results": {"notes": ["Every transition is moved up by 1.03 eV, which makes the least direct gap 5.10 eV, as in HSE06. The band gap in HSE06 is 5.03 eV, and without phonons nothing is absorbed between the two.", "The transition across r²SCAN's least direct gap, at Γ, is weak: its Kane energy 2|p|²/m is 0.33 eV, as a mean over polarisations (0.50 across c and 0.00 along c). Several states lie at each end, and the Kane energy is summed over those at one end. The first transition at that point whose mean Kane energy is 1 eV or more lies 0.88 eV higher.", "The polarisations' onsets lie close together: their spread, from where one reaches 1 per μm to where all do, is 0.03 eV.", "Up to 12 eV, the mean ε₂, smoothed by 0.1 eV, has peaks of 8.8 at 5.8 eV, 10 at 6.6 eV and 5.8 at 10.2 eV.", "The remaining notes are on the crystal's structure and ground state.", "The crystal's relaxation began in space group P1 with 70 atoms in the primitive cell, and ended within 0.03 Å of the higher symmetry of space group R3c."]}, "run_times": {"this_property": ["HSE06 single point with band energies (10 atoms, 4×4×4 k-mesh, bands at 5 k-points): 21 s on 16 vCPUs (Intel Xeon).", "r²SCAN single point with independent-particle optics (10 atoms, 196 k-points, 70 bands, k·p interpolation between the k-points): 31 s on 4 vCPUs (Intel Xeon).", "r²SCAN single point with independent-particle optics (10 atoms, 196 k-points, 1 k-point for the optics, 27 empty bands): 8 s on 4 vCPUs (AMD EPYC).", "Together these used 8.2 vCPU-minutes."]}}